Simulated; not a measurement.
{"formula": "Ag6MnSe4", "space_group": "I-42m", "property": "relaxed structure and formation energy", "method": {"name": "r²SCAN", "program": "dft", "known_error": "On magnetic metals in our tests, it missed measured formation enthalpies by 0.08 eV per atom and volumes by 2% on average. Its competing phases and elements may have used any of our builds. Put on one zero, their energies agreed within 0.13 meV per atom in nine of ten, but about one magnetic run in fifty ended in another state."}, "notes": ["A learned potential took the relaxation's first steps, and DFT finished it. No distortion of lower symmetry was looked for, except any that an order of spins or orbitals brings, so the crystal may be unstable against one.", "The hull is built from a list of measured and predicted phases of these elements, in the same method. Most of those were relaxed by a learned potential and then loosely by DFT, which in a few left the potential's cell as it was.", "In our tests the cohesive energies of 22 transition metals missed by 0.4 eV per atom on average, and a compound carries its elements' errors in proportion.", "A label such as Ag1 counts that element's sites, in the structure's order.", "The formation energy is relative to fcc Ag, antiferromagnetic δ-Mn (lower in r²SCAN than its usual form) and trigonal Se.", "Our list of phases has no other structure of this formula, so none was compared.", "r²SCAN can give a metal moments that are too large, or that the real one lacks, and can choose the wrong order."], "caution": "Some of these results are doubtful; see the notes after them.", "values": {"formation_energy_eV_per_atom": -0.228, "energy_above_hull_meV_per_atom": 51, "cohesive_energy_eV_per_atom": 3.01, "band_gap_eV": 0.0, "states_at_fermi_level_per_eV_per_atom": 0.015, "unenhanced_sommerfeld_coefficient_mJ_per_K2_per_mol_of_atoms": 0.04, "density_g_per_cm3": 7.27, "volume_Å3_per_atom": 21.15, "magnetic_order": "antiferromagnetic", "kind_of_order_is_decided_in_this_method": true, "net_moment_μB_per_formula_unit": 0.0, "dimensions_of_bonding": 3, "is_polar": false, "nearest_neighbours_Å": {"Mn–Se": 2.59, "Ag–Se": 2.68}, "neighbours": {"Ag1": "4 Se at 2.72 Å, 4 Ag at 2.89 Å and 2 Mn at 3.17 Å [AgSe₄ tetrahedron, angles 103 to 114°]", "Ag2": "3 Se (1 at 2.68 and 2 at 2.80 Å) and 3 Ag at 2.89 Å [1 more Se at 3.32 Å]", "Mn": "4 Se at 2.59 Å and 4 Ag at 3.17 Å [MnSe₄ tetrahedron]", "Se": "1 Mn at 2.59 Å and 5 Ag (1 at 2.68, 2 at 2.72 and 2 at 2.80 Å)"}, "lowest_mixture_of_other_formulas": [{"formula": "Ag2Se", "space_group": "P2_12_12_1", "share_of_atoms": 0.818, "formation_energy_eV_per_atom": -0.132, "structure_is_from": "the Materials Project"}, {"formula": "MnSe", "space_group": "F-43m", "share_of_atoms": 0.182, "formation_energy_eV_per_atom": -0.94, "structure_is_from": "the Materials Project"}], "energy_above_that_mixture_meV_per_atom": 51}, "structure": {"cell": {"a": 6.344, "c": 11.561}, "sites": [["Ag", "4c", 0, 0.5, 0], ["Ag", "8i", 0.1609, 0.1609, 0.358], ["Mn", "2a", 0, 0, 0], ["Se", "8i", 0.2323, 0.2323, 0.1329]], "relaxed_in": "r²SCAN", "before_relaxation": {"source": "a calculated one from the Alexandria database", "space_group": "I-42m", "cell": {"a": 6.194, "c": 12.223}, "sites": [["Ag", "4c", 0, 0.5, 0], ["Ag", "8i", 0.1692, 0.1692, 0.3519], ["Mn", "2a", 0, 0, 0], ["Se", "8i", 0.2287, 0.2287, 0.1341]]}}, "notes_on_the_results": {"notes": ["The states at the Fermi level are averaged over about 0.1 eV. The mesh of k-points doesn't resolve so few, so they and the Sommerfeld coefficient are only rough.", "Through its 4 Se, Ag1 shares edges with 2 Mn, and corners with 16 Ag (Ag–Se–Ag 63 to 124°). Through its 3 Se, Ag2 shares an edge with 1 Ag, and corners with 10 Ag (Ag–Se–Ag 63 to 124°) and 3 Mn. Through its 4 Se, Mn shares edges with 4 Ag, and corners with 12 Ag.", "The MnSe in the mixture lies 40 meV per atom below its usual form, which is in space group Fm-3m (COD 1541251).", "Any gap is under 0.05 eV, as the valence and conduction bands touch or nearly do. They are at most 0.01 eV apart.", "Its bands, in r²SCAN, touch or overlap only slightly, and that functional can close a real gap."]}, "run_times": {"relaxation_and_ground_state": ["The learned potential PET-OMat, first guess at the structure, which DFT may not use (11 atoms): 7 s on 4 vCPUs (AMD EPYC).", "r²SCAN single point, 3 runs (11 atoms, spin-polarised): from 18 s (36 k-points) to 41 s (128 k-points, light settings) on 4 vCPUs (Intel Xeon), summing to 89 s.", "r²SCAN single point, 7 runs (spin-polarised): from 19 s (22 atoms, 64 k-points, light settings) to 3.0 min (22 atoms, 256 k-points) on 16 vCPUs (Intel Xeon), summing to 6.6 min.", "r²SCAN relaxation (11 atoms, 200 k-points, spin-polarised, 7 steps): 49 s on 16 vCPUs (Intel Xeon).", "r²SCAN single point with band energies, 3 runs (22 atoms, 256 k-points, spin-polarised): from 2.0 min (bands at 11 k-points) to 4.5 min (bands at 155 k-points) on 16 vCPUs (Intel Xeon), summing to 9.7 min.", "Together these used 4.7 vCPU-hours."]}}